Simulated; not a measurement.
{"formula": "LaNbO4", "space_group": "C2/c", "property": "the electronic and static permittivities, Born charges and optical vibrations at Γ", "method": {"name": "a repeat of the dielectric response, starting from the crystal as relaxed in r²SCAN", "program": "VASP 6.6.1", "the_first_calculation_was_run_in": "r²SCAN", "as_run": ["The repeat took the electronic permittivity from our DFT code, so it doesn't test that."], "by_quantity": ["static permittivity: r²SCAN; with our DFT code's ε∞"], "the_first_calculation_in_general": "Perturbation theory gives the electronic permittivity and, except in most magnets, the Born charges. Where it can't take the ground state's functional, another stands in. Harmonic vibrations give the ions' part. Against measurements, r²SCAN's electronic permittivity was typically 5% off (HSE06's 2%), at worst 31% high or 66% low, and the top frequency 3%. Across 120 crystals, r²SCAN's static permittivity was typically 4% off below 20, and 21% above. Our DFT code gives the electrons' response and force constants. A repeat uses VASP. Our own scripts take slopes where runs give only forces or Berry phases, impose symmetry and sum rules, find the modes, and apply Gonze and Lee's formulas."}, "notes": ["The repeat took the electronic permittivity from our DFT code, so it doesn't test that."], "structure": {"cell": {"a": 7.401, "b": 11.563, "c": 5.241, "beta": 131.53}, "sites": [["La", "4e", 0, 0.1287, 0.25], ["Nb", "4e", 0, 0.6069, 0.25], ["O", "8f", 0.1497, 0.2949, 0.6602], ["O", "8f", 0.2386, 0.4665, 0.179]], "relaxed_in": "r²SCAN", "starting_structure": "a measured one from the Crystallography Open Database"}, "values": {"static_permittivity": "23.8 (with our DFT code's ε∞)", "lowest_optical_vibration_at_Γ_in_cm⁻¹": 93, "highest_vibration_at_Γ_without_the_longitudinal_shift_in_cm⁻¹": 805, "highest_vibration_at_Γ_with_the_longitudinal_shift_in_cm⁻¹": 828}, "notes_on_the_results": {"notes": ["The electronic permittivity wasn't repeated. The second code's response to finite fields didn't converge.", "VASP calculated the Born charges from Berry phases, and the vibrations at Γ from displacements, in r²SCAN, for the crystal as our DFT code relaxed it.", "Born charges in e, as means over directions: La +4.58, Nb +5.31 (principal values +4.79, +5.02 and +6.13), O1 −2.45 (principal values −4.22, −1.95 and −1.19), O2 −2.49 (principal values −3.90, −1.88 and −1.69).", "Optical vibrations at Γ, without the longitudinal shift, run from 93 to 805 cm⁻¹, and number 33. The lowest one's kinetic energy is 86% O, and the highest one's 97% O. With our DFT code's electronic permittivity, the highest frequency with the field of a long polar wave is 828 cm⁻¹.", "With our DFT code's electronic part, whose mean is 4.41, VASP's charges and vibrations give a static permittivity of 14.0 along b, and from 16.0 to 41.2 in the plane of a and c, with a mean of 23.8. The polar vibrations' mean frequency, weighted by what each adds and taken over inverse squares, is 120 cm⁻¹."]}, "run_times": {"this_calculation": ["VASP, r²SCAN finite-field permittivity and Born charges with their ground state, with its SCF unconverged (12 atoms, 4×4×4 k-mesh): 6.0 min on 16 vCPUs (AMD EPYC).", "VASP, r²SCAN single point with Berry-phase polarisation, 19 runs (12 atoms, 5×5×5 k-mesh): 2.5 to 7.2 min each on 16 vCPUs (AMD EPYC), summing to 71 min.", "VASP, r²SCAN forces in one displaced cell for Γ phonons, 18 runs (12 atoms, 224 k-points): 4.7 to 15 min each on 16 vCPUs, summing to 2.3 h.", "Together these used 58 vCPU-hours."]}}